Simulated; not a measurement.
{"formula": "K2TlTaO4", "space_group": "Fmm2", "property": "spin–orbit splittings at the band edges", "method": {"name": "r²SCAN with spin–orbit coupling", "program": "dft", "known_error": "In our tests on 11 semiconductors with no atom heavier than tellurium, r²SCAN's split-off energies were typically 5% under the measured ones (in Carrier and Wei, arXiv:cond-mat/0403409), while its gaps are usually too narrow, and its spin splittings have had only one test against measurement (Sakano et al., arXiv:1205.3005)."}, "notes": ["The bands, and so the gap, were made self-consistent with spin–orbit coupling, with no atom moved.", "Coordinates of k are in the reciprocal axes of the conventional cell.", "The remaining notes are on the crystal's structure and ground state.", "In a wide-gap oxide of Ti, V, Nb, Ta, Mo or W, the gap in r²SCAN is typically 0 to 15% below the measured edge of absorption, by our tests.", "With spin–orbit coupling a gap in r²SCAN is usually too narrow, so it needn't be nearer the real one than the gap without."], "values": {"r²SCAN_gap_without_the_coupling_eV": 3.33, "r²SCAN_gap_with_the_coupling_eV": 3.08, "valence_top_at": "zone-boundary point k = (1, 0, 0)", "conduction_bottom_at": "near k = (0.25, 0, 1)", "valence_spin_splitting_meV": 0, "valence_spin_splitting_coefficient_α_eV_Å": "under 0.05", "conduction_spin_splitting_meV": 280}, "structure": {"cell": {"a": 7.451, "b": 8.479, "c": 10.922}, "sites": [["K", "8b", 0.25, 0.25, 0], ["Tl", "4a", 0, 0, 0.227], ["Ta", "4a", 0, 0, 0.7574], ["O", "8c", 0, 0.1777, 0.6596], ["O", "8d", 0.2052, 0, 0.8562]], "relaxed_in": "r²SCAN", "starting_structure": "a calculated one from the Alexandria database"}, "ground_state": {"method": "r²SCAN", "program": "dft", "energy_above_hull_meV_per_atom": 93, "magnetic_order": "none"}, "notes_on_the_results": {"notes": ["Without the coupling, neither edge is a threefold level that lies clear of the other bands, so no split-off energy is given.", "Spins at the valence edge: the band's two branches lie within 1 meV of each other. Near the zone-boundary point k = (1, 0, 0) they have no splitting that is linear in k, or one with a coefficient under 0.05 eV Å. The fit gives about 0.019, which is too small to be resolved here.", "Spins at the conduction edge: the band's two branches lie 277 meV apart, with their spins along [0 1 0]. The edge is a valley away from the k-points at which time reversal makes them meet, so it has no linear coefficient. Of such points the band comes nearest to the edge at the zone-boundary point k = (0, 0, 1), 97 meV higher, near which its branches part by 2αk, with α of 0.72 eV Å along [1 0 0], 0.10 along [0 1 0], and next to nothing at right angles to both."]}, "run_times": {"this_property": ["r²SCAN+SOC single point with band energies (8 atoms, 4×4×4 k-mesh, with a search for the band edges over many further k-points): 13 s on 16 vCPUs (Intel Xeon)."]}}